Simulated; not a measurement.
{"formula": "BaZnP2O7", "space_group": "P-1", "property": "point defect", "of": {"defect": "K on Ba's site"}, "method": {"name": "HSE06 supercell at one k-point, with the atoms held where r²SCAN left them after a search in PBEsol, and corrected for its size", "program": "VASP 6.6.1, with our DFT code for the band gap and the permittivities, and pydefect 0.10.1 for the correction", "known_error": "Only two deep acceptors' levels were checked, which were 0.06 and 0.13 eV deeper than measured; it binds localised holes less deeply than our study in r²SCAN, by up to 2 eV in the widest gaps."}, "notes": ["Charges from +1 to −1 were calculated, in a supercell of 88 atoms whose images lie 10.3 Å apart. There, at one mean-value k-point, away from Γ, VASP relaxed eight defect structures with PBEsol, and then, with r²SCAN, the best at each charge that the defect held. A relaxation stops, often at its first step in the second functional, once it is predicted to gain under 4 meV more in the first or 8 meV in the second, and that gain is counted. One that runs out of steps may have up to 50 meV left. The size correction (after Kumagai and Oba) uses a static permittivity of 7.0 to 10.5 by axis.", "Only the nearest neighbours are listed, so longer bonds may be left out.", "The remaining notes are on the crystal's structure and ground state.", "The gap in r²SCAN is typically 20 to 30% too narrow, by our tests."], "caution": "Some of these results are doubtful; see the notes after them.", "structure": {"cell": {"a": 5.311, "b": 7.357, "c": 7.595, "alpha": 102.57, "beta": 92.5, "gamma": 94.11}, "sites": [["Ba", "2i", 0.2018, 0.2765, 0.4317], ["Zn", "2i", 0.2007, 0.1119, 0.8946], ["P", "2i", 0.2972, 0.7689, 0.2855], ["P", "2i", 0.2949, 0.6887, 0.8998], ["O", "2i", 0.0677, 0.8857, 0.2974], ["O", "2i", 0.1112, 0.8447, 0.9061], ["O", "2i", 0.2153, 0.5218, 0.7534], ["O", "2i", 0.2702, 0.6275, 0.0901], ["O", "2i", 0.2951, 0.6521, 0.426], ["O", "2i", 0.4315, 0.2311, 0.1031], ["O", "2i", 0.4559, 0.1087, 0.7033]], "relaxed_in": "r²SCAN", "starting_structure": "a measured one from the Crystallography Open Database"}, "values": {"host_band_gap_eV": 6.51, "stable_charges": [0, -1], "further_charges_may_be_stable": true, "transition_levels": [{"charges": "0/-1", "above_valence_band_eV": null, "below_conduction_band_eV": null}]}, "ground_state": {"method": "r²SCAN", "program": "our DFT code", "energy_above_hull_meV_per_atom": 0, "magnetic_order": "none"}, "notes_on_the_results": {"notes": ["VASP then ran HSE06 on two of the defect's structures and on the perfect cell, with the atoms held. Those are the states that were stable in r²SCAN or might become so, and the hybrid hasn't tested any other charge. The valence-band top is the perfect cell's highest level, moved by r²SCAN's step from its k-point to the true top, and the gap of 6.5 eV is HSE06's by our DFT code.", "As the Fermi level rises through the gap, the defect's charge goes from 0 to −1. (0/−1) isn't settled: at a charge of 0, the study in r²SCAN, with self-interaction taken out, traps its hole, and the hybrid binds it less than that study does, and by under 0.6 eV if at all, on a structure from that study. It isn't known whether the defect can turn positive.", "Counting from the valence-band top, the study from r²SCAN's energies, in the same gap, has (0/−1) at 1.49 eV. That study's energy at a charge of 0 isn't plain r²SCAN's, whose self-interaction tends to spread a carrier. The trapped hole's energy is taken from its orbital, as calculated in the same structure without that carrier.", "At a charge of −1, it has 10 O at 2.77 to 3.31 Å, where Ba had 10 O at 2.70 to 3.19 Å.", "With self-interaction taken out, the study in r²SCAN traps a hole 1.49 eV from the valence-band top, at a charge of 0. Methods can differ by half an eV or more on such a carrier, even on one structure.", "These further numbers aren't settled. A state at a charge of 0 isn't counted, since a carrier is bound less than in r²SCAN with its self-interaction taken out. If it is counted, then by HSE06's own states, at 0 and −1, (0/−1) lies 0.57 eV above the valence-band top.", "No starting structure put a second hole into the first one's distortion, so a state with two may lie lower than any here, which would deepen its level or add one.", "HSE06 often makes so wide a gap too narrow, by a few tenths of an eV or, in the widest, by over 2 eV, so levels may lie further from one edge or both than is given, and one just inside the true gap may be missed."]}, "run_times": {"this_property": ["Our DFT code, r²SCAN single point (22 atoms, 36 k-points): 15 s on 4 vCPUs (AMD EPYC).", "Our DFT code, HSE06 single point with band energies (22 atoms, 24 k-points, bands at 1 k-point): 89 s on 16 vCPUs (AMD EPYC).", "Our DFT code, r²SCAN single point with band energies (22 atoms, 72 k-points, bands at 4 k-points): 10 s on 16 vCPUs (AMD EPYC).", "Our DFT code, r²SCAN DFPT Γ-point phonons, permittivity and Born charges with their ground state (22 atoms, 36 k-points, further k-points of its own for the field's response): 50 s on 16 vCPUs (AMD EPYC).", "pydefect, finite-size charge corrections, 19 runs: 2 to 4 s each on 4 vCPUs, summing to 49 s.", "Its runs, timed or not, include those on the perfect crystal, and the semilocal search for the defect's structures."]}}